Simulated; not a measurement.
{"formula": "W2MoSe2S4", "space_group": "P-6m2", "property": "band gap", "method": {"name": "HSE06, without phonons or spin–orbit coupling, but for the values that name the coupling", "program": "dft", "known_error": "In our tests on 150 semiconductors to which it gave 1 to 4 eV, HSE06 missed the measured gap by 0.3 eV on average, and was up to about 1 eV too narrow in ionic ones."}, "notes": ["The change that spin–orbit coupling makes to the gap is from HSE06 made self-consistent with it.", "In our tests on 16 gaps under 4 eV, HSE06 with the coupling was 0.2 eV narrower than measured on average, and it can be 1 eV narrower in an ionic crystal."], "values": {"band_gap_eV": 1.48, "gap_type": "indirect", "valence_top_at": "A", "conduction_bottom_at": "K", "least_direct_gap_eV": 1.59, "least_direct_gap_at": "H", "band_gap_with_spin_orbit_eV": 1.43, "gap_type_with_spin_orbit": "indirect, but nearly direct", "least_direct_gap_with_spin_orbit_eV": 1.45}, "structure": {"cell": {"a": 3.21, "c": 19.655}, "sites": [["W", "2g", 0, 0, 0.327], ["Mo", "1c", "1/3", "2/3", 0], ["Se", "2g", 0, 0, 0.086], ["S", "2h", "1/3", "2/3", 0.2481], ["S", "2h", "1/3", "2/3", 0.4058]], "relaxed_in": "r²SCAN+rVV10", "starting_structure": "a calculated one from the Alexandria database"}, "ground_state": {"method": "r²SCAN+rVV10", "program": "dft", "energy_above_hull_meV_per_atom": 20, "band_gap_eV": 1.12, "band_gap_with_spin_orbit_eV": 1.07, "magnetic_order": "none"}, "run_times": {"this_property": ["HSE06 single point with band energies, 2 runs (9 atoms): 14 s (25 k-points, bands at 3 k-points) and 61 s (162 k-points, bands at 1 k-point) on 16 vCPUs (AMD EPYC).", "HSE06+SOC single point with band energies (9 atoms, 25 k-points, bands at 3 k-points): 82 s on 16 vCPUs (AMD EPYC).", "Together these used 42 vCPU-minutes."]}}